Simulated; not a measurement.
{"molecule": "ZrFCl2", "what": "How dichlorofluorozirconium ionises, takes up an electron and breaks into ions, in the gas", "formula": "Cl2FZr", "about": "Each species is calculated as one molecule in vacuum, in its lowest form found. Molecules are chosen to fill series, and some have never been made.", "series": ["The ions of MFCl2, in the gas", "The ions of ZrCl2X, in the gas", "The ions of ZrFX2, in the gas", "The ions of ZrFₙCl2, in the gas", "The ions of ZrF₃₋ₙClₙ, in the gas", "The ions of ZrFClₙ, in the gas", "Ions by the loss of F from MFCl2, in the gas", "Ions by the loss of X from ZrCl2X, in the gas", "Ions by the loss of F from ZrFX2, in the gas", "Ions by the loss of F from ZrF₃₋ₙClₙ, in the gas", "Ions by the loss of F from ZrFClₙ, in the gas", "Ions by the loss of Cl from MFCl2, in the gas", "Ions by the loss of Cl from ZrCl2X, in the gas", "Ions by the loss of X from ZrFX2, in the gas", "Ions by the loss of Cl from ZrFₙCl2, in the gas", "Ions by the loss of Cl from ZrF₃₋ₙClₙ, in the gas", "Ions by the loss of Cl from ZrFClₙ, in the gas"], "method": {"program": "PySCF 2.15.1, with density fitting. Our own code converges most of its orbitals, by direct minimisation, moves the atoms, and does some of its sums in a faster order.", "structures": "Relaxed in ωB97X-D3(BJ) and def2-TZVP (def2-SVP on C and H past 12 atoms), with core potentials beyond Kr, and with diffuse s and p functions for an anion. Differences of its forces gave the harmonic vibrations. Hirshfeld's charges and spins rest on spherical, spin-restricted Hartree–Fock atoms in their ground configurations, with fractional fillings.", "search": "A neutral's shapes, conformers and spins were searched with the learned potential OrbMol-v2, and then with DFT. Each ion was relaxed in its likely spins, first in def2-SVP, from the neutral's structure, from forms that the potential proposed and, with up to 8 atoms, from stretched and bent ones. It's the lowest form that any start reached, even if its bonds changed. Other isomers weren't searched for, and may lie lower.", "energies": "Differences of single points on those structures, with all electrons and scalar relativity (X2C), in x2c-TZVPPall with diffuse s, p and d functions (on H, x2c-TZVPall with a diffuse s). Each electronic state is the lowest found in ωB97X-D3(BJ), and the other methods start from it. Open shells are unrestricted, and so is a singlet where that was found to lower it. The main method is ωB97M-V, whose VV10 term is added after convergence, and B2GP-PLYP is a double hybrid. Each species has the spin that is lowest in ωB97M-V, unless all three other functionals put another lower. PBE0, and r²SCAN more so, tend to spread a hole or an extra electron too widely, which makes such ions too stable. An anion counts only if it holds its electron, in ωB97M-V and at its own structure, since the energy of one that doesn't depends on the basis.", "CCSD(T)": "On BHandHLYP's determinant of the same state, in x2c-QZVPPall with diffuse s to f functions (on H, x2c-TZVPPall with diffuse s and p). The empty orbitals are cut to the natural ones with fillings over about 10⁻⁴, and MP2 adds the rest. The valence is correlated, with the outer core of groups 1 to 12 and the filled d shell of groups 13 and 14. It isn't extrapolated to a complete basis.", "shared_terms": "Every method's value includes the same spin–orbit shift, from two-component X2C with Boettger's screening, in a split-valence basis, with 30% exact and 70% non-collinear Slater exchange, whose spin part is scaled where a transition metal's spin would otherwise change. In tests that scaling itself lowered a state by up to 0.14 eV (2% of an ionisation energy), and which states had it isn't recorded. The shift can also miss much of a degenerate level's lowering, which matters most in small radicals of heavy metals. Adiabatic values and thresholds are for 0 K, with the same unscaled zero-point energies. Vertical ones have none. An affinity is positive where the anion lies below the neutral.", "neutrals_whose_search_was_refined_in_PBE0-D3(BJ)_in_dft": ["ZrFCl2", "ZrCl2"]}, "checks_against_measurements": ["On 24 measured vertical ionisation energies of transition metals' compounds (d⁰ and d¹⁰ halides and oxides, metallocenes and two carbonyls), ωB97M-V is off by a mean of 0.22 eV (2.3%), which passes the limit of 5% that was set beforehand, as do its trends. Its mean signed error is -0.7%, and its largest is 0.64 eV. Its differences between related molecules are 32% off, and 27 of the 30 that are clearly not zero have the right sign. The other methods' mean errors are PBE0-D3(BJ) 3.5% on 24, r²SCAN-D4 4.2% on 24, B2GP-PLYP-D3(BJ) 4.2% on 24, CCSD(T) 1.6% on 16.", "On 23 measured adiabatic ionisation energies of transition metals' compounds (small oxides, carbonyls, Cp compounds and three monofluorides), ωB97M-V is off by a mean of 0.22 eV (2.9%), which passes the limit of 5% that was set beforehand, as do its trends. It had no case like this one, so this counts as unchecked.", "On 36 measured adiabatic electron affinities of transition metals' compounds (mostly oxides and carbonyls, with only two halides), ωB97M-V is off by a mean of 0.20 eV (9.8%), which passes the limit of 12% that was set beforehand, as do its trends. It had no case like this one, so this counts as unchecked.", "On 14 measured vertical detachment energies (two thirds of them of metal halides' closed-shell anions), ωB97M-V is off by a mean of 0.13 eV (2.7%), but that is too few to judge. It gave no value for 1 more. Its mean signed error is -2.0%, and its largest is 0.22 eV. Its differences between related molecules are 17% off, and 5 of the 5 that are clearly not zero have the right sign. The other methods' mean errors are PBE0-D3(BJ) 11.1% on 14, r²SCAN-D4 15.0% on 14, B2GP-PLYP-D3(BJ) 5.4% on 14, CCSD(T) 1.2% on 14.", "On 16 measured thresholds of dissociative ionisation (of halomethanes, three hydrides and three carbonyls), ωB97M-V is off by a mean of 0.25 eV (2.1%), which passes the limit of 3% that was set beforehand, as do its trends. It had no case like this one, so this counts as unchecked.", "Vertical affinities and the other thresholds have no check of their own."], "check_of_the_search": "120 of these molecules, of up to 25 atoms, were drawn at random and calculated again from other starts, with twice the search. Of 63 main-group ones, 59 kept their ionisation energies and adiabatic affinity within 0.05 eV (about 0.5% of an ionisation energy), and in 1 a value changed by over 0.2 eV or only one search found the ion. Of 57 with a transition metal, 54 kept their ionisation energies and adiabatic affinity within 0.05 eV (about 0.5% of an ionisation energy), and in none a value changed by over 0.2 eV or only one search found the ion.", "check_in_a_second_code": "Psi4 1.11 repeated ωB97M-V's single points for 56 small molecules drawn at random, from its own first guess and with no search for the electronic state. Of 99 adiabatic ionisation energies and affinities, 88 agree within 0.02 eV (about 0.2% of an ionisation energy, or 1% of an affinity), and 9 differ by over 0.1 eV. In 8 of those Psi4's total energies are the higher, as they would be if it stopped in a higher state. The median difference is 0.3 meV. ", "doubts": ["Some of these results are doubtful; see the notes after them."], "ionisation": {"vertical_ionisation_energy": {"eV": {"ωB97M-V": 8.13, "PBE0-D3(BJ)": 8.13, "r²SCAN-D4": 8.06, "B2GP-PLYP-D3(BJ)": 8.1, "CCSD(T)": 8.13}, "agreement": "They agree on its sign, and span 0.07 eV (1% of ωB97M-V's).", "of_which_eV": {"spin–orbit": 0.0}}, "adiabatic_ionisation_energy": {"eV": {"ωB97M-V": 7.91, "PBE0-D3(BJ)": 7.87, "r²SCAN-D4": 7.82, "B2GP-PLYP-D3(BJ)": 7.89, "CCSD(T)": 7.93}, "agreement": "They agree on its sign, and span 0.11 eV (1% of ωB97M-V's).", "of_which_eV": {"zero-point": 0.02, "spin–orbit": 0.0}}, "the_ion's_relaxation_from_the_neutral's_structure_in_ωB97M-V_eV": -0.24, "the_orbital_that_is_emptied_in_ωB97M-V": {"percent_on": {"Zr 4d": 68, "Zr 5s": 26, "beyond the free atoms' filled and partly filled shells": 5}, "rms_radius_Å": 1.5, "without_that_electron_it_is_a": "singlet"}}, "attachment": {"vertical_electron_affinity": {"eV": {"ωB97M-V": 1.2, "PBE0-D3(BJ)": 1.07, "r²SCAN-D4": 0.98, "B2GP-PLYP-D3(BJ)": 1.19, "CCSD(T)": 1.29}, "agreement": "They agree on its sign, and span 0.31 eV (26% of ωB97M-V's).", "of_which_eV": {"spin–orbit": 0.0}}, "adiabatic_electron_affinity": {"eV": {"ωB97M-V": 1.3, "PBE0-D3(BJ)": 1.12, "r²SCAN-D4": 1.05, "B2GP-PLYP-D3(BJ)": 1.25, "CCSD(T)": 1.36}, "agreement": "They agree on its sign, and span 0.31 eV (24% of ωB97M-V's).", "of_which_eV": {"zero-point": 0.01, "spin–orbit": 0.0}}, "anion's_vertical_detachment_energy": {"eV": {"ωB97M-V": 1.37, "PBE0-D3(BJ)": 1.22, "r²SCAN-D4": 1.12, "B2GP-PLYP-D3(BJ)": 1.33, "CCSD(T)": 1.44}, "agreement": "They agree on its sign, and span 0.32 eV (23% of ωB97M-V's).", "of_which_eV": {"spin–orbit": 0.0}}, "the_ion's_relaxation_from_the_neutral's_structure_in_ωB97M-V_eV": -0.08, "the_extra_electron's_orbital_in_the_relaxed_anion_in_ωB97M-V": {"percent_on": {"Zr 4d": 58, "Zr 5s": 38}, "rms_radius_Å": 1.9, "without_that_electron_it_is_a": "doublet"}}, "breaking": {"a_threshold_is": "The least energy that an electron has to bring, for two parts at rest in their lowest forms. An ion can appear later than that, since no barrier or rate of breaking is calculated, and attachment happens only at the molecule's resonances, which aren't calculated either. A negative threshold means that the step gives out energy. To break a bond into neutrals or an ion pair, an electron usually has to excite the molecule first, which can take several eV more than the energy given. Only the breaks that are listed were calculated, and another, such as one within a ligand or the loss of H2 or HX, may need less.", "breaks": [{"parts": [{"species": "ZrCl2", "name": "zirconium dichloride", "spins": {"ZrCl2": "triplet", "ZrCl2⁺": "doublet", "ZrCl2⁻": "doublet"}, "in_ωB97M-V_eV": {"adiabatic ionisation energy": 7.2, "adiabatic electron affinity": 1.56}}, {"species": "F", "name": "fluorine atom", "spins": {"F": "doublet", "F⁺": "triplet", "F⁻": "singlet"}, "in_ωB97M-V_eV": {"adiabatic ionisation energy": 17.43, "adiabatic electron affinity": 3.34}}], "thresholds": [{"bond dissociation energy at 0 K": "ZrFCl2 → ZrCl2 + F", "eV": {"ωB97M-V": 6.83, "PBE0-D3(BJ)": 6.68, "r²SCAN-D4": 6.83, "B2GP-PLYP-D3(BJ)": 6.81, "CCSD(T)": 6.87}, "agreement": "They agree on its sign, and span 0.19 eV (3% of ωB97M-V's).", "of_which_eV": {"zero-point": -0.06, "spin–orbit": -0.01}}, {"dissociative ionisation": "e⁻ + ZrFCl2 → ZrCl2⁺ + F + 2 e⁻", "eV": {"ωB97M-V": 14.03, "PBE0-D3(BJ)": 13.9, "r²SCAN-D4": 14.03, "B2GP-PLYP-D3(BJ)": 14.05, "CCSD(T)": 14.13}, "agreement": "They agree on its sign, and span 0.23 eV (2% of ωB97M-V's).", "of_which_eV": {"zero-point": -0.05, "spin–orbit": 0.0}, "dissociation_energy_of_ZrFCl2⁺_into_these_in_ωB97M-V_eV": 6.12}, {"dissociative ionisation": "e⁻ + ZrFCl2 → ZrCl2 + F⁺ + 2 e⁻", "eV": {"ωB97M-V": 24.26, "PBE0-D3(BJ)": 24.11, "r²SCAN-D4": 24.35, "B2GP-PLYP-D3(BJ)": 24.18, "CCSD(T)": 24.2}, "agreement": "They agree on its sign, and span 0.24 eV (1% of ωB97M-V's).", "of_which_eV": {"zero-point": -0.06, "spin–orbit": -0.01}, "dissociation_energy_of_ZrFCl2⁺_into_these_in_ωB97M-V_eV": 16.35}, {"dissociative attachment": "e⁻ + ZrFCl2 → ZrCl2⁻ + F", "eV": {"ωB97M-V": 5.28, "PBE0-D3(BJ)": 5.41, "r²SCAN-D4": 5.5, "B2GP-PLYP-D3(BJ)": 5.35, "CCSD(T)": 5.29}, "agreement": "They agree on its sign, and span 0.22 eV (4% of ωB97M-V's).", "of_which_eV": {"zero-point": -0.06, "spin–orbit": -0.03}, "dissociation_energy_of_ZrFCl2⁻_into_these_in_ωB97M-V_eV": 6.58}, {"dissociative attachment": "e⁻ + ZrFCl2 → ZrCl2 + F⁻", "eV": {"ωB97M-V": 3.5, "PBE0-D3(BJ)": 3.46, "r²SCAN-D4": 3.54, "B2GP-PLYP-D3(BJ)": 3.46, "CCSD(T)": 3.53}, "agreement": "They agree on its sign, and span 0.08 eV (2% of ωB97M-V's).", "of_which_eV": {"zero-point": -0.06, "spin–orbit": -0.01}, "dissociation_energy_of_ZrFCl2⁻_into_these_in_ωB97M-V_eV": 4.8}, {"ion pair": "e⁻ + ZrFCl2 → ZrCl2⁺ + F⁻ + e⁻", "eV": {"ωB97M-V": 10.7, "PBE0-D3(BJ)": 10.68, "r²SCAN-D4": 10.74, "B2GP-PLYP-D3(BJ)": 10.69, "CCSD(T)": 10.78}, "agreement": "They agree on its sign, and span 0.10 eV (1% of ωB97M-V's).", "of_which_eV": {"zero-point": -0.05, "spin–orbit": 0.0}}]}, {"parts": [{"species": "ZrFCl", "name": "chlorofluorozirconium", "spins": {"ZrFCl": "triplet", "ZrFCl⁺": "doublet", "ZrFCl⁻": "doublet"}, "in_ωB97M-V_eV": {"adiabatic ionisation energy": 7.15, "adiabatic electron affinity": 1.35}}, {"species": "Cl", "name": "chlorine atom", "spins": {"Cl": "doublet", "Cl⁺": "triplet", "Cl⁻": "singlet"}, "in_ωB97M-V_eV": {"adiabatic ionisation energy": 12.99, "adiabatic electron affinity": 3.59}}], "thresholds": [{"bond dissociation energy at 0 K": "ZrFCl2 → ZrFCl + Cl", "eV": {"ωB97M-V": 5.36, "PBE0-D3(BJ)": 5.29, "r²SCAN-D4": 5.36, "B2GP-PLYP-D3(BJ)": 5.37, "CCSD(T)": 5.36}, "agreement": "They agree on its sign, and span 0.08 eV (1% of ωB97M-V's).", "of_which_eV": {"zero-point": -0.04, "spin–orbit": -0.04}}, {"dissociative ionisation": "e⁻ + ZrFCl2 → ZrFCl⁺ + Cl + 2 e⁻", "eV": {"ωB97M-V": 12.5, "PBE0-D3(BJ)": 12.51, "r²SCAN-D4": 12.56, "B2GP-PLYP-D3(BJ)": 12.58, "CCSD(T)": 12.59}, "agreement": "They agree on its sign, and span 0.09 eV (1% of ωB97M-V's).", "of_which_eV": {"zero-point": -0.03, "spin–orbit": -0.04}, "dissociation_energy_of_ZrFCl2⁺_into_these_in_ωB97M-V_eV": 4.59}, {"dissociative ionisation": "e⁻ + ZrFCl2 → ZrFCl + Cl⁺ + 2 e⁻", "eV": {"ωB97M-V": 18.34, "PBE0-D3(BJ)": 18.26, "r²SCAN-D4": 18.38, "B2GP-PLYP-D3(BJ)": 18.26, "CCSD(T)": 18.27}, "agreement": "They agree on its sign, and span 0.12 eV (1% of ωB97M-V's).", "of_which_eV": {"zero-point": -0.04, "spin–orbit": -0.01}, "dissociation_energy_of_ZrFCl2⁺_into_these_in_ωB97M-V_eV": 10.43}, {"dissociative attachment": "e⁻ + ZrFCl2 → ZrFCl⁻ + Cl", "eV": {"ωB97M-V": 4.01, "PBE0-D3(BJ)": 4.19, "r²SCAN-D4": 4.39, "B2GP-PLYP-D3(BJ)": 4.07, "CCSD(T)": 3.94}, "agreement": "They agree on its sign, and span 0.45 eV (11% of ωB97M-V's).", "of_which_eV": {"zero-point": -0.05, "spin–orbit": -0.07}, "dissociation_energy_of_ZrFCl2⁻_into_these_in_ωB97M-V_eV": 5.31}, {"dissociative attachment": "e⁻ + ZrFCl2 → ZrFCl + Cl⁻", "eV": {"ωB97M-V": 1.77, "PBE0-D3(BJ)": 1.77, "r²SCAN-D4": 1.78, "B2GP-PLYP-D3(BJ)": 1.86, "CCSD(T)": 1.84}, "agreement": "They agree on its sign, and span 0.09 eV (5% of ωB97M-V's).", "of_which_eV": {"zero-point": -0.04, "spin–orbit": 0.0}, "dissociation_energy_of_ZrFCl2⁻_into_these_in_ωB97M-V_eV": 3.07}, {"ion pair": "e⁻ + ZrFCl2 → ZrFCl⁺ + Cl⁻ + e⁻", "eV": {"ωB97M-V": 8.92, "PBE0-D3(BJ)": 8.99, "r²SCAN-D4": 8.98, "B2GP-PLYP-D3(BJ)": 9.07, "CCSD(T)": 9.07}, "agreement": "They agree on its sign, and span 0.15 eV (2% of ωB97M-V's).", "of_which_eV": {"zero-point": -0.03, "spin–orbit": 0.0}}]}], "notes": ["In ωB97M-V the lowest dissociative ionisation here is e⁻ + ZrFCl2 → ZrFCl⁺ + Cl + 2 e⁻, at 12.50 eV. It's the lowest in the other methods too.", "In ωB97M-V the lowest dissociative attachment here is e⁻ + ZrFCl2 → ZrFCl + Cl⁻, at 1.77 eV. It's the lowest in the other methods too."]}, "structures": [{"species": "ZrFCl2", "spin": "doublet", "⟨S²⟩_in_ωB97M-V": 0.75, "in_ωB97X-D3(BJ)": {"parts": [{"part": "Zr", "count": 1, "Hirshfeld_charge_e": 0.68, "Hirshfeld_spin": 0.96}, {"part": "F", "count": 1, "distances_Å": {"Zr–F": 1.897}, "Hirshfeld_charge_e": -0.26, "Hirshfeld_spin": 0.01}, {"part": "Cl", "count": 2, "distances_Å": {"Zr–Cl": 2.339}, "Hirshfeld_charge_e": -0.21, "Hirshfeld_spin": 0.01}], "angles_degrees": {"Cl–Zr–Cl": [121], "Cl–Zr–F": [119]}, "zero_point_energy_eV": 0.11, "harmonic_wavenumbers_cm⁻¹": "64 90 134 384 434 668", "atoms_Å": "Zr 0.000 0.000 0.000; F -0.449 -0.083 -1.841; Cl 1.699 1.448 0.699; Cl -1.154 -1.346 1.527"}}, {"species": "ZrFCl2⁺", "spin": "singlet", "starts_relaxed": {"by the learned potential": 24, "by DFT": 8}, "in_ωB97X-D3(BJ)": {"parts": [{"part": "Zr", "count": 1, "Hirshfeld_charge_e": 1.2}, {"part": "F", "count": 1, "distances_Å": {"Zr–F": 1.84}, "Hirshfeld_charge_e": -0.17}, {"part": "Cl", "count": 2, "distances_Å": {"Zr–Cl": 2.251}, "Hirshfeld_charge_e": -0.01}], "angles_degrees": {"Cl–Zr–Cl": [111], "Cl–Zr–F": [111]}, "zero_point_energy_eV": 0.13, "harmonic_wavenumbers_cm⁻¹": "97 122 156 474 499 756", "atoms_Å": "Zr 0.000 0.000 0.000; F -0.039 -0.446 -1.785; Cl 2.018 0.815 0.575; Cl -0.536 -1.769 1.285"}}, {"species": "ZrFCl2⁻", "spin": "singlet", "spins_relaxed": ["singlet", "triplet"], "electronic_energies_of_other_low_spins_over_this_one_eV": {"triplet": {"ωB97M-V": 0.23, "PBE0-D3(BJ)": 0.02, "r²SCAN-D4": -0.02, "B2GP-PLYP-D3(BJ)": 0.24}}, "starts_relaxed": {"by the learned potential": 40, "by DFT": 16}, "in_ωB97X-D3(BJ)": {"parts": [{"part": "Zr", "count": 1, "Hirshfeld_charge_e": 0.02}, {"part": "F", "count": 1, "distances_Å": {"Zr–F": 1.93}, "Hirshfeld_charge_e": -0.32}, {"part": "Cl", "count": 2, "distances_Å": {"Zr–Cl": 2.404}, "Hirshfeld_charge_e": -0.35}], "angles_degrees": {"Cl–Zr–Cl": [128], "Cl–Zr–F": [116]}, "zero_point_energy_eV": 0.098, "harmonic_wavenumbers_cm⁻¹": "73 92 126 320 366 604", "atoms_Å": "Zr 0.000 0.000 0.000; F -0.410 -0.072 -1.885; Cl 1.751 1.518 0.640; Cl -1.307 -1.435 1.419"}}], "notes_on_the_results": {"doubts": ["The methods disagree on the spin of ZrFCl2⁻: the triplet is lower in r²SCAN-D4, by up to 0.02 eV. The relaxed ZrFCl2⁻ is taken as the singlet in every method.", "The methods disagree on the spin of ZrFCl⁻: the quartet is lower in r²SCAN-D4, by up to 0.04 eV. The relaxed ZrFCl⁻ is taken as the doublet in every method."]}, "run_times": ["ωB97X-D3(BJ) relaxations of a neutral species, with its vibrations, and its single points in four functionals and with spin–orbit coupling, and its ions at that structure, its Hartree–Fock orbitals and its dipole in small fields, in PySCF, 5 runs (1 to 4 atoms): 14 to 485 s each on 4 vCPUs (AMD EPYC, Intel Xeon).", "CCSD(T) in a quadruple-zeta basis, in PySCF, 6 runs (4 atoms): 77 to 348 s each on 16 vCPUs (AMD EPYC, Intel Xeon).", "search over the ions' shapes, conformers and spins, with the learned potential OrbMol-v2, 3 runs (3 to 4 atoms): 16 to 19 s each on 4 vCPUs (AMD EPYC, Intel Xeon).", "ωB97X-D3(BJ) relaxations of a cation, with its vibrations, and its single points in four functionals and with spin–orbit coupling, in PySCF, 5 runs (1 to 4 atoms): 10 to 237 s each on 4 vCPUs (AMD EPYC).", "ωB97X-D3(BJ) relaxations of an anion, with its vibrations, and its single points in four functionals and with spin–orbit coupling, in PySCF, 5 runs (1 to 4 atoms): 13 to 633 s each on 4 vCPUs (AMD EPYC).", "CCSD(T) in a quadruple-zeta basis, in PySCF, 6 runs (3 atoms): 149 to 997 s each on 8 vCPUs (AMD EPYC, Intel Xeon).", "CCSD(T) in a quadruple-zeta basis, in PySCF, 6 runs (1 atoms): 6 to 10 s each on 4 vCPUs (AMD EPYC).", "search over shapes, conformers and spins, with the learned potential OrbMol-v2 (3 atoms): 12 s on 4 vCPUs (AMD EPYC)."]}